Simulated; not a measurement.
{"formula": "Pd4SbTe", "space_group": "Cmc2_1", "property": "orbital make-up of the electronic states", "method": {"name": "r²SCAN, with Löwdin's projections of the states", "program": "our DFT code", "known_error": "In our tests on 61 crystals, our DFT code and VASP agreed within 0.05 eV on a centre and 1 point on a share nine times in ten, but another choice of orbitals often changes a share by 10 to 60% of itself, and typically moves a centre by 0.1 eV, or by 0.3 for an early metal's d and 0.7 for a metal's p."}, "notes": ["Our DFT code projects the states on free atoms' orbitals, made orthogonal by Löwdin's method, and our own script averages over energy, so counts and shares are approximate.", "A shell's centre is the mean energy of the middle 80% of its filled states, over all its element's atoms, and its marks are the means around their 10% and 90% points. Its count includes its share of the bonds, so a formally empty shell has one too.", "Energies are from the Fermi level, and states are counted down to −12 eV, or −17 for Sb 5s, Sb 5p, Te 5s and Te 5p. A shell may have gaps between its marks, so its centre is a mean and needn't be a level. Weight in a distant band can pull a mark far out, and the centre too.", "Densities of states are of both spins, and are converged to about 5%, except beside narrow peaks and in dips. Those at the Fermi level are averaged over about 0.1 eV, so beside a steep edge they take in its tail.", "The rest of the states lies in shells that aren't named, such as most elements' outer s, or in no orbital, as between the atoms. Most metals' empty p shells aren't projected on, so their neighbours' counts and shares take in part of that weight.", "These states are calculated without spin–orbit coupling, which would split Sb 5p and Te 5p."], "structure": {"cell": {"a": 4.309, "b": 19.52, "c": 5.62}, "sites": [["Pd", "4a", 0, 0.0815, 0], ["Pd", "4a", 0, 0.1899, 0.3583], ["Pd", "4a", 0, 0.2165, 0.8429], ["Pd", "4a", 0, 0.3694, 0.135], ["Sb", "4a", 0, 0.3279, 0.5802], ["Te", "4a", 0, 0.0577, 0.5183]], "relaxed_in": "r²SCAN", "starting_structure": "a calculated one from the Alexandria database"}, "values": {"filled_shells": {"Pd 4d": {"electrons_per_atom": 9.3, "centre_eV": -3.06, "lower_mark_eV": -5.1, "upper_mark_eV": -1.4}, "Sb 5s": {"electrons_per_atom": 1.6, "centre_eV": -10.24, "lower_mark_eV": -11.3, "upper_mark_eV": -2.3}, "Sb 5p": {"electrons_per_atom": 3.2, "centre_eV": -4.58, "lower_mark_eV": -6.3, "upper_mark_eV": -1.1}, "Te 5s": {"electrons_per_atom": 1.8, "centre_eV": -12.08, "lower_mark_eV": -12.8, "upper_mark_eV": -6.1}, "Te 5p": {"electrons_per_atom": 4.1, "centre_eV": -3.91, "lower_mark_eV": -6.0, "upper_mark_eV": -0.7}}, "states_at_the_fermi_level_per_eV_per_atom": 0.35, "mean_states_per_eV_per_atom_in_ranges_from_the_fermi_level": {"−1.5 to 0 eV": 0.6, "−0.3 to 0 eV": 0.39, "0 to 0.3 eV": 0.43, "0 to 1.5 eV": 0.44}, "shares_at_the_fermi_level_percent": {"Pd 4d": 46, "Te 5p": 26, "Sb 5p": 14, "Sb 5s": 4, "Te 5s": 1, "the rest": 9}, "states_at_the_fermi_level_per_eV_per_atom_of_its_element": {"Pd 4d": 0.24, "Sb 5s": 0.086, "Sb 5p": 0.3, "Te 5s": 0.032, "Te 5p": 0.54}}, "ground_state": {"method": "r²SCAN", "program": "our DFT code", "energy_above_hull_meV_per_atom": 99, "magnetic_order": "none"}, "notes_on_the_results": {"notes": ["Within 1.5 eV of the Fermi level the density of states, per eV and atom and averaged over about 0.1 eV, is highest (1.32) at the lower end of that range. Within 1.5 eV of the Fermi level it is lowest (0.34) at −0.05 eV."]}, "run_times": {"this_property": ["Our DFT code, r²SCAN single point with density of states (12 atoms, 567 k-points, 3,072-point k-mesh for the density of states): 4.3 min on 16 vCPUs (Intel Xeon)."]}}